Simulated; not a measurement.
{"formula": "CdZnO2", "space_group": "Pna2_1", "property": "point defect", "of": {"defect": "N on O's site", "site": ["O", "4a", 0.1004, 0.1423, 0.4069]}, "method": {"name": "HSE06 supercell at one k-point, with the atoms held where r²SCAN left them after a search in PBEsol, and corrected for its size", "program": "VASP 6.6.1, with our DFT code for the band gap and the permittivities, and pydefect 0.10.1 for the correction"}, "notes": ["Each charge's spin was chosen at a k-point that splits degenerate levels, and in PBEsol unless another came close there, so a higher one may be the true one. Only the nearest neighbours are listed, so longer bonds may be left out.", "The remaining notes are on the crystal's structure and ground state.", "The gap of an oxide of Zn, Cd, In or tetravalent Sn in r²SCAN is often half the real one."], "caution": "Some of these results are doubtful; see the notes after them.", "values": {"host_band_gap_eV": 1.6, "stable_charges": [1, 0, -1], "transition_levels": [{"charges": "+1/0", "above_valence_band_eV": 0.27, "below_conduction_band_eV": 1.33}, {"charges": "0/-1", "above_valence_band_eV": 1.32, "below_conduction_band_eV": 0.28}]}, "structure": {"cell": {"a": 5.896, "b": 6.891, "c": 5.452}, "sites": [["Cd", "4a", 0.0898, 0.1229, 0], ["Zn", "4a", 0.0765, 0.6266, 0.0028], ["O", "4a", 0.0614, 0.6076, 0.3634], ["O", "4a", 0.1004, 0.1423, 0.4069]], "relaxed_in": "r²SCAN", "starting_structure": "a calculated one from the Alexandria database"}, "ground_state": {"method": "r²SCAN", "program": "our DFT code", "energy_above_hull_meV_per_atom": 41, "magnetic_order": "none"}, "notes_on_the_results": {"notes": ["Charges from +1 to −1 were calculated, in a supercell of 64 atoms whose images lie 10.6 Å apart. There, at one mean-value k-point, away from Γ, VASP relaxed 13 defect structures with PBEsol, and then, with r²SCAN, the best at each charge that the defect held. A relaxation stops, often at its first step in the second functional, once it is predicted to gain under 4 meV more in the first or 8 meV in the second, and that gain is counted. One that runs out of steps may have up to 50 meV left. The size correction (after Kumagai and Oba) uses a static permittivity of 10.1 to 11.1 by axis, from our DFT code's perturbation theory with r²SCAN. That functional gives this crystal a direct gap of only 0.48 eV, so the permittivity is a rough one, from a coarse k-mesh that avoids the points of high symmetry. Of two sites it is on the one that is lowest at a charge of −1, by 0.10 eV in PBEsol. Its other charges were started only there, and on another site its levels may differ.", "VASP then ran HSE06 on four of the defect's structures and on the perfect cell, with the atoms held. Those are the states that were stable in r²SCAN or might become so, and the hybrid hasn't tested any other charge. The valence-band top is the perfect cell's highest level, moved by r²SCAN's step from its k-point to the true top, and the gap of 1.6 eV is HSE06's by our DFT code.", "As the Fermi level rises through the gap, the defect's charge goes from +1 to 0, then −1. (+1/0) lies 0.27 eV above the valence-band top and 1.33 eV below the conduction-band bottom. (0/−1) lies 1.32 eV above the valence-band top and 0.28 eV below the conduction-band bottom.", "Counting from the valence-band top, the study from r²SCAN's energies, in the same gap, has (0/−1) at 1.40 eV.", "At a charge of −1, it has 2 Zn at 1.92 Å and 2 Cd at 2.16 Å, where O had 2 Zn at 1.98 Å and 2 Cd at 2.21 Å. At a charge of 0, with one unpaired electron and 62% of the atoms' spin on one N, it has 2 Zn at 1.94 Å and 2 Cd at 2.19 to 2.25 Å, where O had 2 Zn at 1.98 Å and 2 Cd at 2.21 Å. At a charge of +1, with two unpaired electrons and 51% of the atoms' spin on one N, it has 2 Zn at 1.95 Å and 2 Cd at 2.24 to 2.29 Å, where O had 2 Zn at 1.98 Å and 2 Cd at 2.21 Å.", "At a charge of +1, HSE06 leaves a force of 0.8 eV/Å, net of any in the perfect cell, on an atom, so that state might gain up to some tenths of an eV by relaxing.", "The remaining notes are on the crystal's structure and ground state.", "Learned potentials relaxed some other structures of this formula and put them higher, and DFT didn't calculate them, so one may still be lower."], "on_the_method": {"known_error": "Only two deep acceptors' levels were checked, which were 0.06 and 0.13 eV deeper than measured."}}, "run_times": {"this_property": ["Our DFT code, r²SCAN single point (16 atoms, 48 k-points): 11 s on 4 vCPUs (AMD EPYC).", "Our DFT code, HSE06 single point (16 atoms, 90 k-points): 1.8 min on 16 vCPUs (AMD EPYC).", "Our DFT code, r²SCAN single point with band energies (16 atoms, 108 k-points, bands at 4 k-points): 20 s on 4 vCPUs (AMD EPYC).", "Our DFT code, r²SCAN DFPT permittivity and Born charges with their ground state (16 atoms, 32 k-points): 2.6 min on 16 vCPUs (AMD EPYC).", "Our DFT code, r²SCAN DFPT Γ-point phonons with their ground state (16 atoms, 32 k-points): 14 min on 16 vCPUs (AMD EPYC).", "pydefect, finite-size charge corrections, 20 runs: 2 to 3 s each on 4 vCPUs, summing to 41 s.", "Its runs, timed or not, include those on the perfect crystal, and the semilocal search for the defect's structures."]}}